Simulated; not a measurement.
{"formula": "CsK2ZrCl8", "space_group": "P2/m", "property": "effective masses", "method": {"name": "r²SCAN+rVV10 without spin–orbit coupling or phonons, as the bare bands' conductivity masses, averaged over each edge's carriers at 300 K", "program": "The DFT code and BoltzTraP2 26.3.1", "known_error": "We have no test on magnets, whose masses depend strongly on the functional."}, "notes": ["A carrier's mass is the harmonic mean over directions.", "The distance to the next band is the least at one k-point, among the states within 0.1 eV of the edge.", "The moments are held in their order, which a real crystal may have lost at 300 K. Another order, even of nearly the same energy, can halve or double a heavy mass.", "Values are capped at 50 mₑ. A heavier mass is only rough, and the interpolation's noise can make it far too light.", "The remaining notes are on the crystal's structure and ground state.", "r²SCAN+rVV10 can choose the wrong magnetic order, or give one to a crystal that really has none."], "caution": "Some of these results are doubtful; see the notes after them.", "structure": {"cell": {"a": 5.619, "b": 6.9, "c": 9.134, "beta": 107.85}, "sites": [["Cs", "1a", 0, 0, 0], ["K", "2n", 0.3523, 0.5, 0.6903], ["Zr", "1c", 0, 0, 0.5], ["Cl", "2m", 0.3632, 0, 0.737], ["Cl", "2n", 0.2404, 0.5, 0.9995], ["Cl", "4o", 0.1819, 0.2547, 0.3779]], "relaxed_in": "r²SCAN+rVV10", "starting_structure": "a calculated one from the Alexandria database"}, "values": {"electron_mass_mₑ": 0.21, "electron_masses_by_direction_mₑ": {"along a": 0.07, "along b": "over 50", "normal to the ab plane": "over 50"}, "electron_density_of_states_mass_mₑ": 3.6, "effective_density_of_conduction_states_at_300_K_per_cm3": 1.7e+20, "distance_to_the_next_conduction_band_of_its_spin_eV": 2.17, "hole_mass_mₑ": 0.17, "hole_masses_by_direction_mₑ": {"along a": 0.058, "along b": "over 50", "normal to the ab plane": "over 50"}, "hole_density_of_states_mass_mₑ": 3.5, "effective_density_of_valence_states_at_300_K_per_cm3": 1.6e+20, "distance_to_the_next_valence_band_of_its_spin_eV": 1.07}, "ground_state": {"method": "r²SCAN+rVV10", "program": "dft", "energy_above_hull_meV_per_atom": 38, "magnetic_order": "antiferromagnetic"}, "notes_on_the_results": {"notes": ["Electrons: 0.070 mₑ along a, over 250 along b and over 250 normal to the ab plane, with a harmonic mean of 0.21. Their density-of-states mass, with all bands and valleys, is 3.59 mₑ. At the edge's own wavevector, the next band of its spin lies 2.27 eV higher. Among the states within 0.1 eV of the edge, that vertical distance falls to about 2.17 eV.", "Holes: 0.058 mₑ along a, over 220 along b and over 220 normal to the ab plane, with a harmonic mean of 0.17. Their density-of-states mass, with all bands and valleys, is 3.46 mₑ. At the edge's own wavevector, the next band of its spin lies 1.18 eV lower. Among the states within 0.1 eV of the edge, that vertical distance falls to about 1.07 eV.", "The gap of these bands, 0.54 eV, is well under HSE06's, 1.61, so a light band's mass is probably too light.", "The magnetic cell is twice as large as the crystal's primitive cell. That folds the bands, so the next band can be the same one, brought from another wavevector.", "The interpolation failed our checks on a uniform k-mesh of 90 points, so these masses are from one of 240, with any finer points near the band edges.", "The remaining notes are on the crystal's structure and ground state.", "The crystal's relaxation began in space group P-1 with 12 atoms in the primitive cell, and ended within 0.03 Å of the higher symmetry of space group P2/m.", "Where a spin is spread over several atoms, as here, the gap in r²SCAN+rVV10 was typically about half of HSE06's in our tests."]}, "run_times": {"this_property": ["r²SCAN+rVV10 single point with band energies, 16 runs (24 atoms, 60 k-points, spin-polarised): from 26 s (bands at 2 k-points) to 3.1 min (bands at 320 k-points) on 16 vCPUs (Intel Xeon), summing to 31 min.", "BoltzTraP2, band interpolation and Boltzmann transport (24 atoms, 4 bands, 586 irreducible k-points): 26 s on 4 vCPUs (AMD EPYC).", "BoltzTraP2, band interpolation and Boltzmann transport (24 atoms, 4 bands, 2,112 irreducible k-points): 2.5 min on 32 vCPUs (AMD EPYC).", "Together these used 9.6 vCPU-hours."]}}